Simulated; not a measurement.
{"formula": "LaScGa3", "space_group": "Cmcm", "property": "electric field gradients and quadrupole couplings", "method": {"name": "r²SCAN", "program": "dft", "known_error": "In our tests on 74 crystals, 83 quadrupole couplings of various elements lay typically 10% from the measured ones, and within 25% four times in five, though small ones can be far off."}, "notes": ["The gradients are for atoms at rest. Vzz is the tensor's principal value of largest size. A coupling is the size of eQVzz/h, for the isotope's tabulated quadrupole moment Q (Stone, IAEA, INDC(NDS)-0833, 2021). A site's number counts its element's sites in the structure's order."], "caution": "Some of these results are doubtful; see the notes after them.", "values": {"sites": {"La": {"Vzz_1e21_V_per_m2": -3.83, "asymmetry": 0.6, "isotope": "139La", "quadrupole_coupling_size_MHz": 19.1, "highest_NQR_line_MHz": 3.93}, "Sc": {"Vzz_1e21_V_per_m2": -2.18, "asymmetry": 0.1, "isotope": "45Sc", "quadrupole_coupling_size_MHz": 11.6, "highest_NQR_line_MHz": 2.48}, "Ga1": {"Vzz_1e21_V_per_m2": -3.72, "asymmetry": 0.25, "Vzz_axis": "along a", "isotope": "69Ga", "quadrupole_coupling_size_MHz": 15.4, "highest_NQR_line_MHz": 7.77}, "Ga2": {"Vzz_1e21_V_per_m2": -2.02, "asymmetry": 0.43, "Vzz_axis": "along c", "isotope": "69Ga", "quadrupole_coupling_size_MHz": 8.35, "highest_NQR_line_MHz": 4.3}, "Ga3": {"Vzz_1e21_V_per_m2": -1.97, "asymmetry": 0.91, "Vzz_axis": "along b (towards a neighbouring Sc)", "isotope": "69Ga", "quadrupole_coupling_size_MHz": 8.14, "highest_NQR_line_MHz": 4.6}}}, "structure": {"cell": {"a": 4.307, "b": 25.057, "c": 4.159}, "sites": [["La", "4c", 0, 0.0772, 0.25], ["Sc", "4c", 0, 0.7956, 0.25], ["Ga", "4c", 0, 0.3739, 0.25], ["Ga", "4c", 0, 0.4748, 0.25], ["Ga", "4c", 0, 0.6834, 0.25]], "relaxed_in": "r²SCAN", "starting_structure": "a calculated one from the Alexandria database"}, "ground_state": {"method": "r²SCAN", "program": "dft", "energy_above_hull_meV_per_atom": 39, "magnetic_order": "none"}, "notes_on_the_results": {"notes": ["By Löwdin's projections, Ga1's p orbital along the axis of Vzz holds 0.94 electrons, and the two across it 0.76 each on average; Ga2's p orbital along the axis of Vzz holds 0.77 electrons, and the two across it 0.78 each on average; Ga3's p orbital along the axis of Vzz holds 0.93 electrons, and the two across it 0.87 each on average. These counts move charge from anions to cations, so they compare only between sites with like neighbours, and to about 0.03 electron. In our tests an imbalance of under 0.2 electron followed the gradient poorly.", "At La and Sc, a coarser mesh of k-points may change the gradient by up to a quarter, or by 0.04 × 10²¹ V/m² where it is small.", "Where the asymmetry is near 1, Vzz's sign and axis say little."]}, "run_times": {"this_property": ["r²SCAN single point with electric field gradients, 2 runs (10 atoms): 19 s (810 k-points) and 31 s (1,760 k-points) on 16 vCPUs (AMD EPYC).", "r²SCAN single point (10 atoms, 384 k-points): 33 s on 4 vCPUs (AMD EPYC).", "Together these used 16 vCPU-minutes."]}}